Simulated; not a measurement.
{"formula": "Na2MoO4", "space_group": "Fddd", "property": "effective masses", "method": {"name": "r²SCAN without spin–orbit coupling or phonons, as the bare bands' conductivity masses, averaged over each edge's carriers at 300 K", "program": "The DFT code and BoltzTraP2 26.3.1", "known_error": "We have no test on bands as narrow as its holes', whose masses depend strongly on the functional, and whose real carriers often hop as small polarons, while in our tests the electrons' masses of 12 semiconductors were 8% off HSE06's."}, "notes": ["A carrier's mass is the harmonic mean over directions.", "The distance to the next band is the least at one k-point, among the states within 0.1 eV of the edge.", "Coordinates of k are in the reciprocal axes of the conventional cell.", "The remaining notes are on the crystal's structure and ground state.", "A real form can lie above another if it is made at high pressure or temperature. DFT can also misrank two forms, as r²SCAN puts rutile above anatase, and hcp Co above bcc.", "In a wide-gap oxide of Ti, V, Nb, Ta, Mo or W, the gap in r²SCAN is typically 0 to 15% below the measured edge of absorption, by our tests."], "structure": {"origin_choice": 2, "cell": {"a": 6.388, "b": 10.332, "c": 12.662}, "sites": [["Na", "16f", 0.125, 0.444, 0.125], ["Mo", "8a", 0.125, 0.125, 0.125], ["O", "32h", 0.0322, 0.2708, 0.4524]], "relaxed_in": "r²SCAN", "starting_structure": "a calculated one from the Materials Project"}, "values": {"electron_mass_mₑ": 2.4, "electron_masses_by_direction_mₑ": {"along b": 1.8, "along a": 2.2, "along c": 4.5}, "electron_density_of_states_mass_mₑ": 2.4, "effective_density_of_conduction_states_at_300_K_per_cm3": 9.4e+19, "conduction_bottom_at": "Γ", "distance_to_the_next_conduction_band_eV": 0.17, "hole_mass_mₑ": 5.9, "hole_masses_by_direction_mₑ": {"along b": 4.5, "along c": 4.6, "along a": 15}, "hole_density_of_states_mass_mₑ": 10, "effective_density_of_valence_states_at_300_K_per_cm3": 8.5e+20, "valence_top_at": "near k = (0, 0.27, 0)", "distance_to_the_next_valence_band_eV": 0.0}, "ground_state": {"method": "r²SCAN", "program": "dft", "energy_above_hull_meV_per_atom": 37, "magnetic_order": "none"}, "notes_on_the_results": {"notes": ["The remaining notes are on the crystal's structure and ground state.", "The crystal lies 37 meV per atom above another structure of this formula, a measured one (COD 2240655) in space group Fd-3m."]}, "run_times": {"this_property": ["r²SCAN single point with band energies, 3 runs (14 atoms, 45 k-points): from 5 s (bands at 1 k-point) to 12 s (bands at 51 k-points) on 4 vCPUs (AMD EPYC), summing to 27 s.", "r²SCAN single point with band energies, 4 runs (14 atoms, 45 k-points): from 9 s (bands at 172 k-points) to 21 s (bands at 320 k-points) on 16 vCPUs (AMD EPYC), summing to 58 s.", "BoltzTraP2, band interpolation and Boltzmann transport (14 atoms, 11 bands, 497 irreducible k-points): 23 s on 4 vCPUs (AMD EPYC).", "Together these used 19 vCPU-minutes."]}}